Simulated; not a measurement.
{"material": "amorphous Hf₅₃Sr₃₀Sc₁₇ oxide", "family": "amorphous high-κ oxides", "design": {"base": "Hf", "second": "Sr", "second_percent": 30, "third": "Sc", "third_percent": 17, "fourth": null, "fourth_percent": 0, "nitrogen": 0}, "nominal_atomic_percent": {"Hf": 20.27, "O": 61.76, "Sc": 6.5, "Sr": 11.47}, "method": "One cell of this glass, which learned potentials quenched from the melt and DFT then relaxed. One cell's values scatter about the glass's. Springs kept the hot anions from pairing. So fast a quench leaves more disorder than a real glass has, and the composition may really crystallise or unmix. VASP then calculated the cells in r²SCAN+rVV10 at one k-point, without spin. A cell counts as relaxed if no force is over 0.15 eV/Å. A learned potential proposes how the ions follow a strain or a field, and directions in which it slides are pinned. That can leave one cell's modulus a fifth too high. The moduli are Voigt's averages, an upper bound. Neighbours are counted within 1.32 times the cation's usual distance to its three nearest anions, and their means are over the cations. The mean bond length averages each kind of bond's median. The formation energy is from the elements' crystals and molecules, whose runs had their own cutoff and k-meshes, with no correction. The electrons' responses are plain r²SCAN's. The spectrum is of independent electrons on a finer mesh, with the empty bands raised by HSE06's shift. Tauc's line is fitted where α is 30,000 to 200,000 per cm, and no gap is given where it ends well below the cells' lowest transitions. The index is at 633 nm, from ε∞ in a finite field, with that spectrum's dispersion.", "check_against_measurements": {"summary": "Against measurements on dense films and bulk glasses of oxides and oxynitrides, this method's mean error, and its root-mean-square error in a change, were: density 1% low and 5% (45 cases); Young's modulus 18% low and 21% (29 cases); index 1% high and 3% (34 cases); dielectric constant κ 3% low and 37% (76 cases); Tauc gap 13% low and 23% (31 cases, and 1 with no value). Over amorphous materials of all sorts, they were 1% high and 2% for 50 bond lengths, and 1% high and 13% for 53 coordination numbers. No formation energy or thermal conductivity was compared.", "properties": {"density": {"bar": "met", "least_change_taken_as_resolved": "12%"}, "Young's modulus": {"bar": "missed, with an error in a change of 21% (23% among films), against a bar of 11% and 64% for predicting no change", "least_change_taken_as_resolved": "26%"}, "refractive index": {"bar": "missed, with an error in a change of 4.1% among films, against a bar of 3.5% and 19% for predicting no change", "least_change_taken_as_resolved": "7%"}, "dielectric constant κ": {"bar": "missed, with an error in a change of 37% (45% among films), against a bar of 15% and 90% for predicting no change", "least_change_taken_as_resolved": "57%"}, "Tauc gap": {"bar": "missed, with an error in a change of 23%, against a bar of 9% and 39% for predicting no change", "least_change_taken_as_resolved": "26%"}, "mean bond length": {"bar": "missed, with an error in a change of 2.7% among films, against a bar of 2% and 22% for predicting no change", "least_change_taken_as_resolved": "4%"}, "mean coordination number": {"bar": "missed, with an error in a change of 13% (15% among films), against a bar of 10% and 69% for predicting no change", "least_change_taken_as_resolved": "17%"}}}, "atoms_in_the_cell": {"Hf": 20, "O": 61, "Sc": 6, "Sr": 12}, "density_g_per_cm3": 6.868, "youngs_modulus_gpa": 90.181, "mean_coordination": 6.158, "mean_bond_length_angstrom": 2.259, "formation_energy_ev_per_atom": -3.623, "static_dielectric_constant": 15.976, "refractive_index": 1.95, "tauc_gap_ev": 5.661, "bulk_modulus_gpa": 91.857, "shear_modulus_gpa": 33.741, "electronic_dielectric_constant": 3.696, "hse06_gap_between_levels_at_gamma_ev": 5.502, "failures": [], "structure_from_the_learned_potential": {"cubic_cell_side_angstrom": 11.252, "positions_angstrom": {"Hf": [[4.187, 9.754, 1.874], [1.51, 10.576, 4.641], [9.693, 6.64, 8.311], [10.608, 0.329, 10.122], [4.244, 7.469, 9.648], [9.813, 9.054, 6.26], [10.862, 4.1, 9.94], [7.715, 1.046, 8.855], [5.45, 6.182, 6.455], [7.734, 0.027, 1.512], [4.342, 0.571, 4.608], [1.42, 2.446, 6.749], [10.359, 9.915, 1.657], [7.273, 5.19, 9.808], [8.837, 5.698, 4.882], [3.928, 8.476, 4.782], [2.889, 4.475, 0.89], [2.171, 2.087, 9.946], [5.176, 6.751, 1.302], [8.306, 2.722, 0.154]], "O": [[6.879, 6.786, 2.236], [9.838, 5.457, 6.567], [7.664, 2.069, 1.951], [7.371, 4.473, 0.538], [1.062, 0.389, 9.038], [6.963, 3.041, 9.737], [9.827, 5.279, 3.177], [1.536, 5.246, 2.298], [7.331, 0.828, 10.862], [3.269, 6.335, 0.053], [4.987, 8.583, 0.303], [9.536, 7.7, 4.8], [2.43, 9.543, 1.018], [8.125, 10.04, 5.832], [2.983, 2.702, 1.952], [6.945, 6.151, 4.982], [3.667, 3.383, 10.545], [3.981, 6.102, 8.167], [8.82, 10.643, 3.077], [11.216, 9.806, 10.987], [8.24, 3.671, 5.103], [3.635, 6.579, 5.436], [7.711, 2.164, 7.188], [2.275, 1.29, 5.201], [5.755, 10.964, 1.51], [10.843, 8.002, 1.86], [9.866, 4.08, 0.495], [10.69, 2.297, 6.401], [11.043, 7.807, 7.34], [5.197, 1.113, 6.317], [8.454, 8.193, 7.69], [3.53, 0.545, 10.378], [5.516, 8.479, 8.568], [8.54, 6.795, 10.033], [5.365, 2.199, 3.915], [9.161, 4.595, 8.817], [3.027, 11.249, 3.022], [5.157, 4.207, 5.961], [1.801, 4.171, 6.037], [4.57, 4.939, 2.047], [11.118, 10.489, 5.723], [3.0, 2.033, 8.041], [1.112, 1.035, 0.19], [5.652, 8.237, 5.896], [5.145, 10.065, 3.919], [4.267, 7.926, 2.807], [3.318, 10.206, 5.773], [6.444, 10.907, 8.386], [9.175, 10.925, 8.909], [6.617, 5.444, 7.95], [9.665, 2.212, 9.81], [5.812, 6.33, 10.587], [0.365, 10.912, 2.981], [0.055, 6.041, 9.491], [2.668, 8.72, 9.501], [9.675, 0.536, 0.743], [0.855, 3.242, 8.673], [1.92, 8.658, 4.341], [0.159, 2.431, 2.962], [8.428, 9.337, 0.971], [1.135, 3.767, 0.028]], "Sc": [[6.821, 9.325, 7.155], [11.161, 4.07, 2.058], [9.233, 3.445, 6.963], [1.562, 1.276, 2.125], [6.343, 2.632, 5.686], [2.062, 10.397, 10.559]], "Sr": [[1.746, 6.221, 7.311], [7.27, 9.029, 10.185], [6.764, 4.208, 2.88], [5.018, 1.836, 0.661], [1.162, 7.543, 0.03], [3.342, 4.095, 4.185], [9.821, 1.157, 4.365], [4.75, 3.643, 8.399], [3.994, 10.972, 8.033], [0.508, 6.933, 3.728], [8.94, 6.619, 1.169], [7.294, 8.719, 3.835]]}}, "structure_relaxed_by_dft": {"cubic_cell_side_angstrom": 11.236, "positions_angstrom": {"Hf": [[4.182, 9.742, 1.864], [1.511, 10.567, 4.629], [9.673, 6.644, 8.307], [10.592, 0.321, 10.102], [4.237, 7.442, 9.628], [9.79, 9.064, 6.27], [10.845, 4.093, 9.932], [7.7, 1.041, 8.847], [5.435, 6.171, 6.455], [7.724, 0.023, 1.518], [4.332, 0.567, 4.596], [1.414, 2.432, 6.748], [10.343, 9.91, 1.659], [7.261, 5.178, 9.803], [8.839, 5.691, 4.886], [3.92, 8.456, 4.771], [2.889, 4.475, 0.88], [2.165, 2.092, 9.941], [5.157, 6.74, 1.298], [8.307, 2.706, 0.16]], "O": [[6.874, 6.772, 2.216], [9.832, 5.446, 6.575], [7.676, 2.062, 1.964], [7.37, 4.46, 0.538], [1.065, 0.389, 9.017], [6.952, 3.018, 9.734], [9.813, 5.276, 3.173], [1.535, 5.258, 2.281], [7.333, 0.812, 10.853], [3.264, 6.332, 0.055], [4.972, 8.575, 0.288], [9.525, 7.692, 4.815], [2.413, 9.534, 1.016], [8.099, 10.045, 5.811], [2.973, 2.694, 1.934], [6.948, 6.138, 4.98], [3.666, 3.393, 10.516], [3.98, 6.059, 8.159], [8.82, 10.619, 3.078], [11.202, 9.79, 10.966], [8.242, 3.659, 5.088], [3.614, 6.566, 5.442], [7.683, 2.18, 7.192], [2.282, 1.294, 5.188], [5.744, 10.959, 1.504], [10.832, 7.999, 1.881], [9.855, 4.076, 0.499], [10.669, 2.285, 6.405], [11.022, 7.811, 7.338], [5.19, 1.117, 6.309], [8.43, 8.198, 7.682], [3.52, 0.547, 10.388], [5.506, 8.439, 8.53], [8.509, 6.8, 10.021], [5.364, 2.183, 3.894], [9.139, 4.597, 8.827], [3.024, 0.002, 3.009], [5.159, 4.197, 5.933], [1.798, 4.16, 6.032], [4.573, 4.917, 2.034], [11.101, 10.486, 5.708], [2.993, 2.017, 8.03], [1.087, 1.047, 0.174], [5.658, 8.209, 5.866], [5.132, 10.04, 3.9], [4.261, 7.905, 2.793], [3.32, 10.189, 5.762], [6.419, 10.895, 8.381], [9.158, 10.894, 8.884], [6.616, 5.425, 7.934], [9.658, 2.206, 9.79], [5.789, 6.311, 10.568], [0.36, 10.913, 2.972], [0.048, 6.037, 9.495], [2.655, 8.692, 9.476], [9.665, 0.544, 0.741], [0.856, 3.24, 8.653], [1.925, 8.659, 4.303], [0.169, 2.442, 2.972], [8.42, 9.323, 0.974], [1.138, 3.759, 0.024]], "Sc": [[6.799, 9.323, 7.13], [11.146, 4.077, 2.062], [9.216, 3.443, 6.973], [1.552, 1.27, 2.114], [6.349, 2.621, 5.662], [2.053, 10.369, 10.528]], "Sr": [[1.737, 6.2, 7.32], [7.25, 9.025, 10.167], [6.772, 4.219, 2.89], [5.022, 1.859, 0.668], [1.152, 7.531, 0.045], [3.333, 4.073, 4.177], [9.791, 1.181, 4.359], [4.756, 3.608, 8.367], [3.973, 10.951, 8.023], [0.518, 6.922, 3.743], [8.942, 6.629, 1.16], [7.288, 8.686, 3.827]]}}, "run_times": ["melt and quench on the learned potential PET-MAD-S 1.6 (with VASP's single points, to correct its pressure), 6 runs (97 to 102 atoms): 6,311 to 14,009 s each on 4 vCPUs (AMD EPYC).", "r²SCAN+rVV10 relaxation in VASP, 6 runs (97 to 102 atoms): 407 to 1,827 s each on 16 vCPUs (AMD EPYC).", "r²SCAN response to a field in VASP, 4 runs (97 to 102 atoms): 1,240 to 2,580 s each on 16 vCPUs (AMD EPYC, Intel Xeon).", "r²SCAN+rVV10 force constants in VASP, 4 runs (97 to 102 atoms): 781 to 2,306 s each on 16 vCPUs (AMD EPYC, Intel Xeon).", "r²SCAN+rVV10 elastic constants in VASP, 6 runs (97 to 102 atoms): 1,063 to 1,989 s each on 16 vCPUs (AMD EPYC, Intel Xeon).", "HSE06 levels in VASP, 4 runs (97 to 102 atoms): 262 to 451 s each on 16 vCPUs (AMD EPYC, Intel Xeon).", "r²SCAN optical spectrum in VASP, 4 runs (97 to 102 atoms): 1,198 to 1,616 s each on 16 vCPUs (AMD EPYC)."]}